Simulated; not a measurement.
{"formula": "LaAgMgTe3", "space_group": "P2_1/m", "property": "dielectric response", "method": {"name": "r²SCAN perturbation theory for the field, and r²SCAN+rVV10 finite displacements for the vibrations, at 0 K", "program": "dft", "known_error": "In our tests against measurements, in r²SCAN, electronic permittivities over 5, in transition metals' compounds, were typically 16% too high (12 crystals), and static ones under 20 in those compounds were 13% off (10, mostly measured at room temperature)."}, "notes": ["In our tests on crystals that have gaps under 1.5 eV and no Pb or Bi, the electronic permittivity was up to 40% off.", "The indices and the reflectance, at normal incidence, hold well below the gap and above the vibrations, and the polarisability is by Clausius and Mossotti's relation. A single permittivity is a mean over directions, and the single index and the reflectance follow from the mean electronic permittivity. The principal indices are listed lowest first, and the birefringence is their spread.", "Tensors have x along a and y in the plane of a and b, and a Born tensor is that of the atom at its site's listed position, with a row for each direction of the field. An element's sites are numbered in the structure's order.", "The listed frequencies are harmonic, at Γ and transverse, with each degenerate set given once. Stability away from Γ wasn't calculated.", "The values leave out spin–orbit coupling.", "The remaining notes are on the crystal's structure and ground state.", "r²SCAN+rVV10 puts Cu's and Ag's filled d levels too high, so such a compound's gap is typically 0.6 to 1.1 eV too narrow, and can close.", "With spin–orbit coupling a gap in r²SCAN+rVV10 is usually too narrow, so it needn't be nearer the real one than the gap without."], "caution": "Some of these results are doubtful; see the notes after them.", "values": {"static_permittivity": 19.5, "electronic_permittivity": 9.6, "ionic_permittivity": 9.91, "refractive_index": 3.1, "principal_refractive_indices": [3.004, 3.124, 3.164], "birefringence": 0.16, "reflectance_below_the_gap": 0.262, "electronic_polarisability_Å3_per_formula_unit": 30.5, "static_permittivity_tensor": [[19.8, 0, -0.9], [0, 21.3, 0], [-0.9, 0, 17.5]], "electronic_permittivity_tensor": [[9.35, 0, -0.37], [0, 10.0, 0], [-0.37, 0, 9.43]], "born_charges_e": [{"site": "Ag", "mean": 0.81, "tensor": [[0.77, 0, 0.05], [0, 0.96, 0], [0.03, 0, 0.69]]}, {"site": "La", "mean": 4.27, "tensor": [[3.77, 0, -0.6], [0, 5.07, 0], [-0.21, 0, 3.96]]}, {"site": "Mg", "mean": 2.74, "tensor": [[2.85, 0, 0.09], [0, 2.69, 0], [0.06, 0, 2.67]]}, {"site": "Te1", "mean": -2.62, "tensor": [[-2.38, 0, -0.26], [0, -2.83, 0], [-0.25, 0, -2.65]]}, {"site": "Te2", "mean": -2.7, "tensor": [[-3.15, 0, 0.51], [0, -3.08, 0], [0.33, 0, -1.86]]}, {"site": "Te3", "mean": -2.49, "tensor": [[-1.86, 0, 0.2], [0, -2.8, 0], [0.04, 0, -2.81]]}], "infrared_active_frequencies_cm-1": [30, 46, 67, 83, 88, 95, 103, 107, 115, 120, 130, 137, 162, 184, 204], "permittivity_that_each_adds": [0.48, 0.0, 0.16, 0.15, 0.43, 0.02, 1.56, 0.88, 0.61, 1.41, 0.98, 0.13, 1.74, 0.78, 0.58], "other_optical_frequencies_cm-1": [47, 52, 55, 69, 78, 78, 89, 97, 109, 114, 118, 120, 138, 140, 144, 164, 183, 207], "highest_polar_longitudinal_frequency_cm-1": 228}, "structure": {"cell": {"a": 8.471, "b": 4.33, "c": 9.652, "beta": 103.38}, "sites": [["Ag", "2e", 0.0807, 0.25, 0.0793], ["La", "2e", 0.1935, 0.25, 0.749], ["Mg", "2e", 0.6661, 0.25, 0.6583], ["Te", "2e", 0.0952, 0.25, 0.3721], ["Te", "2e", 0.5727, 0.25, 0.3503], ["Te", "2e", 0.726, 0.25, 0.9812]], "relaxed_in": "r²SCAN+rVV10", "starting_structure": "a calculated one from the Alexandria database"}, "ground_state": {"method": "r²SCAN+rVV10", "program": "dft", "energy_above_hull_meV_per_atom": 30, "magnetic_order": "none"}, "notes_on_the_results": {"notes": ["The least direct gap is only 0.94 eV in r²SCAN+rVV10, whose gaps are usually too narrow, so the electronic permittivity and the figures that grow with it may be too large. In our tests r²SCAN's ε∞ was 7% above measurement in GaAs, but 29% in Cu₂O, whose band edge has d states.", "Of the 9.91 that the ions add to the mean permittivity, 1.74 comes from the vibration at 162 cm⁻¹ (kinetic energy 83% Mg and 15% Te), 1.56 from that at 103 cm⁻¹ (56% La and 33% Te) and 1.41 from that at 120 cm⁻¹ (51% Te and 46% La). The lowest vibration that adds 0.1 or more is at 30 cm⁻¹ (50% Te, 37% Ag and 12% La), and adds 0.48. The polar vibrations' mean frequency, weighted by what each adds and taken over inverse squares, is 91 cm⁻¹.", "The lowest optical vibration's kinetic energy is 50% Te, 37% Ag and 12% La, and the highest one's 93% Mg.", "The structure's symmetry forbids piezoelectricity."]}, "run_times": {"this_property": ["r²SCAN+rVV10 finite-difference Γ-point phonons with their ground state (12 atoms, 72 k-points): 2.6 min on 16 vCPUs (Intel Xeon).", "r²SCAN DFPT permittivity and Born charges with their ground state (12 atoms, 72 k-points, further k-points of its own for the field's response): 2.1 min on 16 vCPUs (Intel Xeon).", "Together these used 74 vCPU-minutes."]}}